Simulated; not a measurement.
{"conductor": "ZrN (rock salt)", "boundary": "Σ5 (001) twist boundary", "disorientation_deg": 36.9, "series": ["The resistance of grain boundaries in ZrN (rock salt): twist on (001)", "The resistance of the Σ5 (001) twist boundary in cubic conductors"], "method": "Landauer transmission at zero bias between two semi-infinite perfect crystals, from plane-wave PAW DFT in our DFT code, in r²SCAN, PBEsol and LAK (the meta-GGA of Lebeda, Aschebrock and Kümmel), all on one structure. The junction's potential comes from a slab of 228 atoms, with about 15 Å or more of each crystal, k-points that span 57 Å or more, Fermi–Dirac occupations at 300 K and no search for lower electronic states. Each crystal's potential comes from a bulk run of its own. The plane waves fade out smoothly around 510 eV in r²SCAN, 480 eV in PBEsol and 570 eV in LAK. The conductance per area, G, is averaged over the electrons' energies at 300 K, with the atoms at rest, and is summed over 453 inequivalent k-points in r²SCAN, which the program refined. With G₁ and G₂ the perfect crystals' ballistic conductances, the specific resistance is 1/G − (1/G₁ + 1/G₂)/2, a formula that takes the arriving electrons' directions to be randomised. 1 fΩ m² is 10⁻¹⁵ Ω m². In r²SCAN, PBEsol and LAK we left out the program's second self-consistent run, at 300 K and on refined k-points.", "structure_found_by": "The clean boundary is flat, ordered and at 0 K. 1,765 trials on interatomic potentials, ranked by the learned potential PET-MAD, proposed its forms, at the crystal's own composition. r²SCAN relaxed the best in a periodic bicrystal, whose boundaries are about 15 Å apart, and this is the lowest that ended soundly, or the simplest that ties with it. It was then set between two perfect crystals at r²SCAN's lattice, which were held at the offset of that bicrystal's grains, and r²SCAN relaxed the 21 Å between them again, in a slab with about 7 Å or more of each.", "tests": "On 15 ordered grain boundaries in 11 conductors, 25 Å of each crystal in the slab changed the resistance by at most 0.5%. Relaxing a region about 10 Å thicker around each of those boundaries changed its resistance by at most 2%. As a second code, SIESTA with TBtrans repeated 200 of our smaller ordered boundaries in PBEsol, on the same structures and by the same formula. Of those, 95 had a guest, and 183 were drawn at random. It gave no result on 2 more. Our DFT code's whole resistance differed from SIESTA's by a median 1.3%, and by at most 20%.", "lab_check": "We found no usable measurement of the resistance of a boundary or fault in such a compound. On elemental metals' clean boundaries this method missed its lab check, as in earlier studies, since real polycrystals resisted up to several times as much.", "doubts": ["Some of these results are doubtful; see the notes after them."], "results": {"r²SCAN": {"specific_resistance_fOhm_m2": 1.25, "conductance_per_fOhm_m2": 0.4542, "perfect_crystal's_ballistic_conductance_per_fOhm_m2": 1.05, "percent_of_channels_reflected": 56.9, "percent_that_must_reflect_for_want_of_a_channel_at_the_same_wavevector_of_this_cell": 3.0, "program's_estimate_of_the_k_sum's_error_in_the_conductance_percent": 0.7}, "PBEsol": {"specific_resistance_fOhm_m2": 1.25, "conductance_per_fOhm_m2": 0.4547, "perfect_crystal's_ballistic_conductance_per_fOhm_m2": 1.05, "percent_of_channels_reflected": 56.7, "percent_that_must_reflect_for_want_of_a_channel_at_the_same_wavevector_of_this_cell": 3.0, "program's_estimate_of_the_k_sum's_error_in_the_conductance_percent": 0.8}, "LAK": {"specific_resistance_fOhm_m2": 1.26, "conductance_per_fOhm_m2": 0.4531, "perfect_crystal's_ballistic_conductance_per_fOhm_m2": 1.06, "percent_of_channels_reflected": 57.1, "percent_that_must_reflect_for_want_of_a_channel_at_the_same_wavevector_of_this_cell": 3.0, "program's_estimate_of_the_k_sum's_error_in_the_conductance_percent": 0.7}}, "range_across_methods_as_percent_of_their_mean": 1.1, "resistivity_that_one_such_boundary_across_a_line_every_10_nm_would_add_uOhm_cm": {"r²SCAN": 12.5, "PBEsol": 12.5, "LAK": 12.6}, "copper_calculated_likewise": {"boundary": "Σ5 (210)[001] symmetric tilt boundary", "specific_resistance_fOhm_m2": {"r²SCAN": 0.142, "PBEsol": 0.14, "LAK": 0.146}, "this_boundary's_over_that": {"r²SCAN": 8.8, "PBEsol": 8.9, "LAK": 8.6}}, "the_boundary": {"about": "In r²SCAN, for the clean boundary in the periodic bicrystal. A bond joins unlike atoms within 2.87 Å. An atom is disturbed if its neighbours lie, as a root mean square, over a tenth of the shortest bond from their places in either grain.", "lattice_constants_A": [4.586, 4.586, 4.586], "energy_J_m2": 2.12, "excess_volume_A3_per_A2": 0.57, "repeat's_area_A2": 52.6, "the_boundary's_plane_is": "no mirror or glide plane", "disturbed_atoms_per_nm2": 53.3, "net_bonds_missing_per_nm2": 11.4, "shortest_distances_A": {"bicrystal": {"N–N": 2.89, "N–Zr": 2.09, "Zr–Zr": 3.0}, "bulk": {"N–N": 3.24, "N–Zr": 2.29, "Zr–Zr": 3.24}}}, "its_electrons": {"method": "r²SCAN", "percent_reflected_at_0.15_eV_below_the_Fermi_level_at_it_and_0.15_eV_above": [57, 57, 57], "least_and_most_Bader_charge_e": {"between_the_crystals": {"N": [-1.99, -1.86], "Zr": [1.65, 2.04]}, "in_the_lower_crystal": {"N": -1.98, "Zr": 1.98}}}, "structure": {"repeat_in_the_plane_A": [[7.2509, 0.0, 0.0], [0.0, 7.2509, 0.0]], "lower_crystal": {"fills_the_heights_below_A": 4.884, "vectors_A": [[-1.4502, 2.9004, 0.0], [-2.9004, -1.4502, 0.0], [2.1753, -0.7251, 2.2929]], "atoms_A": [["Zr", 6.526, 5.076, 8.323], ["N", 9.426, 6.526, 10.616]]}, "atoms_between_A": [["N", 5.077, 0.725, 6.014], ["N", 2.176, 6.526, 6.033], ["N", 6.525, 5.076, 6.014], ["N", 3.625, 3.624, 6.014], ["N", 0.726, 2.176, 6.014], ["Zr", 4.35, 5.803, 6.038], ["Zr", 1.453, 4.351, 6.038], ["Zr", 5.801, 2.9, 6.034], ["Zr", 2.898, 1.449, 6.038], ["Zr", 0.001, -0.002, 6.038], ["Zr", 5.071, 0.719, 8.299], ["N", 5.801, 2.9, 8.316], ["Zr", 6.531, 5.081, 8.299], ["N", 2.903, 1.452, 8.337], ["N", -0.002, 0.002, 8.337], ["Zr", 3.62, 3.63, 8.299], ["N", 4.353, 5.798, 8.337], ["Zr", 0.731, 2.17, 8.299], ["N", 1.448, 4.348, 8.337], ["Zr", 2.176, 6.526, 8.346], ["N", 5.074, 0.724, 10.619], ["Zr", 5.802, 2.9, 10.61], ["N", 0.727, 2.173, 10.619], ["N", 3.625, 3.627, 10.619], ["N", 6.528, 5.077, 10.619], ["Zr", 4.365, 5.775, 10.631], ["Zr", 7.238, 0.025, 10.631], ["Zr", 2.927, 1.464, 10.631], ["Zr", 1.425, 4.337, 10.632], ["N", 2.176, 6.526, 10.652], ["N", 5.801, 2.9, 12.758], ["Zr", 2.176, 6.526, 12.822], ["Zr", 0.752, 2.12, 12.92], ["Zr", 6.582, 5.102, 12.92], ["Zr", 3.6, 3.68, 12.92], ["Zr", 5.022, 0.698, 12.92], ["N", 4.371, 5.774, 12.927], ["N", 7.232, 0.026, 12.927], ["N", 2.928, 1.47, 12.927], ["N", 1.425, 4.331, 12.927], ["N", 3.103, 4.105, 15.279], ["N", 1.251, 1.695, 15.279], ["N", 4.597, 0.2, 15.279], ["N", 7.008, 5.6, 15.279], ["Zr", 3.375, 1.895, 15.318], ["Zr", 4.798, 5.328, 15.318], ["Zr", 0.979, 3.905, 15.318], ["Zr", 6.807, 0.472, 15.318], ["Zr", 4.334, 0.003, 17.568], ["Zr", 1.449, 1.431, 17.568], ["Zr", 2.906, 4.369, 17.568], ["Zr", 0.021, 5.797, 17.568], ["N", 5.085, 5.069, 17.602], ["N", 3.634, 2.183, 17.602], ["N", 0.721, 3.617, 17.602], ["N", 6.52, 0.731, 17.602], ["Zr", 5.803, 2.9, 17.652], ["N", 2.177, 6.525, 17.712], ["N", 5.803, 2.9, 19.873], ["Zr", 6.548, 0.716, 19.871], ["Zr", 0.737, 3.644, 19.871], ["Zr", 5.059, 5.084, 19.871], ["Zr", 3.619, 2.155, 19.871], ["N", 2.908, 4.351, 19.897], ["N", 1.447, 1.449, 19.897], ["N", 4.352, 0.005, 19.897], ["N", 0.003, 5.795, 19.897], ["Zr", 2.178, 6.525, 19.932], ["N", 0.729, 3.627, 22.169], ["N", 5.076, 5.077, 22.169], ["N", 3.627, 2.173, 22.169], ["Zr", 5.803, 2.9, 22.183], ["N", 6.531, 0.723, 22.169], ["N", 2.178, 6.525, 22.188], ["Zr", -0.002, 5.799, 22.218], ["Zr", 1.452, 1.454, 22.218], ["Zr", 4.358, 0.001, 22.218], ["Zr", 2.904, 4.345, 22.218], ["N", 4.353, -0.002, 24.504], ["N", 2.902, 4.35, 24.504], ["N", 1.455, 1.45, 24.504], ["N", 0.003, 5.802, 24.504], ["N", 5.804, 2.9, 24.489], ["Zr", 5.085, 5.072, 24.473], ["Zr", 3.632, 2.181, 24.473], ["Zr", 2.178, 6.525, 24.465], ["Zr", 0.725, 3.619, 24.473], ["Zr", 6.522, 0.728, 24.473]], "upper_crystal": {"fills_the_heights_above_A": 25.628, "vectors_A": [[-2.9004, 1.4502, 0.0], [-1.4502, -2.9004, 0.0], [2.1753, 0.7251, 2.2929]], "atoms_A": [["Zr", 2.903, 4.35, 22.189], ["N", 4.354, 7.25, 24.482]]}}, "notes_on_the_results": {"doubts": ["In the transmission's longer slab r²SCAN leaves a force of 0.13 eV/Å on a relaxed atom."]}, "run_times": ["r²SCAN relaxation between two leads, in our DFT code (148 atoms): 350 s on 32 vCPUs (AMD EPYC 9755).", "r²SCAN transmission in our DFT code, in which at least one calculation stopped for want of memory (228 atoms): 800 s on 32 vCPUs (AMD EPYC).", "r²SCAN transmission in our DFT code (228 atoms): 196 s on one H100.", "PBEsol transmission in our DFT code, in which at least one calculation stopped for want of memory (228 atoms): 443 s on 32 vCPUs (AMD EPYC).", "PBEsol transmission in our DFT code (228 atoms): 175 s on one H100.", "LAK transmission in our DFT code, in which at least one calculation stopped for want of memory: 955 s on 32 vCPUs (AMD EPYC 9755).", "LAK transmission in our DFT code (228 atoms): 234 s on one H100."]}